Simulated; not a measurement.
{"formula": "Ba5Bi3F", "space_group": "I4/mcm", "property": "refractive index and optical absorption", "method": {"name": "r²SCAN+rVV10 by independent particles, moved to HSE06's gap, without excitons, local fields, phonons or spin–orbit coupling", "program": "dft", "known_error": "In our test on PbTe, whose gap spin–orbit coupling nearly closes, this method falsely made it a solar cell of 28% efficiency."}, "notes": ["If p, d or f levels of Bi form a band edge, spin–orbit coupling mixes them, which can shrink the spread between polarisations.", "The onsets share the error of HSE06's gap. In our tests on 56 compounds of Tl, Pb or Bi, HSE06 without spin–orbit coupling missed the measured gap by 0.5 eV on average, and was usually too wide.", "Coordinates of k are in the reciprocal axes of the conventional cell.", "The remaining notes are on the crystal's structure and ground state.", "The ground state's two gaps alone don't show whether spin–orbit coupling has inverted the bands.", "Without spin–orbit coupling, the gap in r²SCAN+rVV10 of a compound of Pb, Bi or Po can be far wider than the real one, as it is in PbTe and Bi₂Te₃.", "With spin–orbit coupling a gap in r²SCAN+rVV10 is usually too narrow, unless the bands are inverted, so it needn't be nearer the real one than the gap without."], "caution": "Some of these results are doubtful; see the notes after them.", "structure": {"cell": {"a": 9.54, "c": 15.502}, "sites": [["Ba", "4c", 0, 0, 0], ["Ba", "16l", 0.152, 0.652, 0.1434], ["Bi", "4a", 0, 0, 0.25], ["Bi", "8h", 0.3482, 0.8482, 0], ["F", "4b", 0, 0.5, 0.25]], "relaxed_in": "r²SCAN+rVV10", "starting_structure": "a calculated one from the Alexandria database"}, "values": {"refractive_index_at_long_wavelengths": 3.23, "electronic_permittivity": 10.5, "refractive_index_at_589_nm": 3.67, "refractive_index_at_589_nm_by_polarisation": {"across c": 3.47, "along c": 4.05}, "birefringence_at_long_wavelengths": 0.152, "birefringence_at_589_nm": 0.584, "abbe_number": null, "onset_of_direct_absorption_at_1_per_μm_eV": 1.06, "onset_above_band_gap_eV": 0.06, "onset_of_direct_absorption_at_10_per_μm_eV": 1.48, "direct_absorption_at_589_nm_per_μm": 27, "efficiency_of_an_ideal_solar_cell_0.5_μm_thick_by_direct_absorption_percent": 29.5}, "ground_state": {"method": "r²SCAN+rVV10", "program": "dft", "energy_above_hull_meV_per_atom": 0, "magnetic_order": "none"}, "notes_on_the_results": {"notes": ["Spin–orbit coupling takes much of HSE06's gap, so this spectrum, which lacks it, may be far from the real one.", "Every transition is moved up by 0.09 eV, which makes the least direct gap 1.04 eV, as in HSE06. The band gap in HSE06 is 1.00 eV, and without phonons nothing is absorbed between the two.", "The transition across r²SCAN+rVV10's least direct gap, at the zone-boundary point k = (0, 0, 1), is allowed: its Kane energy 2|p|²/m is 1.63 eV, as a mean over polarisations (2.4 across c and 0.00 along c). That is summed over the 2 transitions within about 0.03 eV of the lowest.", "Some polarisation reaches 1 per μm at 1.05 eV, and at 1.44 eV all of them do, a spread of 0.39 eV. By axis, it is first reached at 1.05 eV across c and 1.44 eV along c.", "Up to 8 eV, the mean ε₂, smoothed by 0.1 eV, has peaks of 13 at 2.5 eV and 8.7 at 4.3 eV.", "Light of 589 nm lies above the direct gap, so the index there is the real part of a complex one, which we haven't tested and which can change fast with the wavelength. The mean index doesn't rise from 656 nm to 486, where it is 3.67 and 3.23, so it has no Abbe number.", "Sunlight (AM1.5G) offers 48.0 mA/cm² above the band gap of 1.00 eV, of which a film 500 nm thick on a mirror, with no reflection at its front, absorbs 45.1. With only the radiative loss of a perfect absorber with that gap, a film's efficiency would be 29.5%.", "Spin–orbit coupling, which is left out, narrows the least direct gap by 0.49 eV, and may move the onsets by as much. A solar cell's efficiency could be far from this one.", "Spin–orbit coupling may invert these bands, which would make this spectrum's edge false."]}, "run_times": {"this_property": ["HSE06 single point with band energies (18 atoms, 3×3×3 k-mesh, bands at 7 k-points): 65 s on 32 vCPUs (AMD EPYC).", "r²SCAN+rVV10 single point with independent-particle optics, 2 runs (18 atoms, 75 k-points): 26 s (1 k-point for the optics, 82 empty bands) and 4.7 min (168 empty bands, k·p interpolation between the k-points) on 16 vCPUs (AMD EPYC).", "Together these used 1.9 vCPU-hours."]}}